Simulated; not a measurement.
{"formula": "C12H17N3O7", "space_group": "P-1", "property": "band gap", "method": {"name": "HSE06, without phonons or spin–orbit coupling, but for the values that name the coupling", "program": "dft", "known_error": ""}, "notes": ["Coordinates of k are in the reciprocal axes of the conventional cell."], "structure": {"cell": {"a": 8.679, "b": 9.153, "c": 9.847, "alpha": 116.53, "beta": 102.61, "gamma": 91.26}, "sites": [["C", "2i", 0.017, 0.2691, 0.4828], ["C", "2i", 0.0502, 0.359, 0.6602], ["C", "2i", 0.1553, 0.9877, 0.7196], ["C", "2i", 0.2767, 0.1179, 0.7406], ["C", "2i", 0.3351, 0.5571, 0.3487], ["C", "2i", 0.3565, 0.2536, 0.898], ["C", "2i", 0.3641, 0.0778, 0.3374], ["C", "2i", 0.3984, 0.6969, 0.6394], ["C", "2i", 0.3987, 0.0696, 0.2039], ["C", "2i", 0.4293, 0.6856, 0.5017], ["C", "2i", 0.4499, 0.1993, 0.4861], ["C", "2i", 0.4814, 0.8185, 0.7853], ["H", "2i", -0.0022, 0.153, 0.1296], ["H", "2i", 0.0356, 0.6498, 0.5642], ["H", "2i", 0.0954, 0.1391, 0.008], ["H", "2i", 0.1294, 0.2446, 0.4491], ["H", "2i", 0.1064, 0.7107, 0.0136], ["H", "2i", 0.1301, 0.8917, 0.4877], ["H", "2i", 0.177, 0.5504, 0.8426], ["H", "2i", 0.174, 0.3683, 0.2485], ["H", "2i", 0.2175, 0.6181, 0.0892], ["H", "2i", 0.2723, -0.0102, 0.3285], ["H", "2i", 0.3073, 0.6081, 0.63], ["H", "2i", 0.315, 0.2446, 0.9905], ["H", "2i", 0.3342, 0.3733, 0.9038], ["H", "2i", 0.331, -0.0255, 0.0902], ["H", "2i", 0.4531, 0.8261, 0.8896], ["H", "2i", 0.4861, 0.2545, 0.923], ["H", "2i", 0.4836, 0.302, 0.7241], ["O", "2i", 0.0169, 0.6867, 0.2662], ["O", "2i", 0.0533, 0.218, 0.0935], ["O", "2i", 0.1203, 0.981, 0.8338], ["O", "2i", 0.1582, 0.4896, 0.7227], ["O", "2i", 0.2076, 0.6662, 0.0179], ["O", "2i", 0.2317, 0.4549, 0.3569], ["O", "2i", 0.3484, 0.5435, 0.2213], ["N", "2i", 0.0891, 0.8786, 0.5711], ["N", "2i", 0.3058, 0.1013, 0.6114], ["N", "2i", 0.4159, 0.2102, 0.6203]], "relaxed_in": "r²SCAN+rVV10", "starting_structure": "a measured one from the Crystallography Open Database"}, "values": {"band_gap_eV": 3.21, "gap_type": "indirect, but nearly direct", "valence_top_at": "zone-boundary point k = (0.5, −0.5, 0)", "conduction_bottom_at": "zone-boundary point k = (0, 0, 0.5)", "least_direct_gap_eV": 3.23, "least_direct_gap_at": "Γ", "band_gap_with_spin_orbit_eV": 3.21}, "ground_state": {"method": "r²SCAN+rVV10", "program": "dft", "energy_above_hull_meV_per_atom": 173, "band_gap_eV": 2.5, "magnetic_order": "none"}, "notes_on_the_results": {"notes": ["Spin–orbit coupling doesn't change the gap in r²SCAN on this structure, and so is taken not to change HSE06's.", "The remaining notes are on the crystal's structure and ground state.", "Its volume ends 6% smaller than in the measured structure from which it began. The calculation leaves out thermal and zero-point expansion."]}, "run_times": {"this_property": ["HSE06 single point with band energies (78 atoms, 18 k-points, bands at 6 k-points): 45 s on 32 vCPUs (Intel Xeon).", "r²SCAN single point, 2 runs (78 atoms): 6 s (18 k-points) and 30 s (64 k-points) on 16 vCPUs (AMD EPYC).", "r²SCAN single point with band energies, 2 runs (78 atoms, 18 k-points): 32 s (bands at 76 k-points) and 36 s (bands at 36 k-points) on 16 vCPUs (Intel Xeon).", "r²SCAN+SOC single point with band energies (78 atoms, 18 k-points, with a search for the band edges over many further k-points): 42 s on 16 vCPUs (Intel Xeon).", "Together these used 63 vCPU-minutes.", "Of these, the runs added for a study of the band edges with spin–orbit coupling (methods run: r²SCAN, r²SCAN+SOC) used 39 vCPU-minutes.", "A calculation may also rest on runs that weren't added for it."]}}